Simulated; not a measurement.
{"formula": "Na4SnS4", "space_group": "P-42_1c", "property": "dielectric response", "method": {"name": "r²SCAN perturbation theory, at 0 K", "program": "dft", "known_error": "In our tests against measurements, in r²SCAN, electronic permittivities of main-group and closed-shell compounds were typically 4% too high (65 crystals), and static ones under 20 were 4% off (85, mostly measured at room temperature)."}, "notes": ["The indices and the reflectance, at normal incidence, hold well below the gap and above the vibrations, and the polarisability is by Clausius and Mossotti's relation. A single permittivity is a mean over directions, and the single index and the reflectance follow from the mean electronic permittivity. The principal indices are listed lowest first, and the birefringence is their spread.", "Tensors have x along a and y in the plane of a and b, and a Born tensor is that of the atom at its site's listed position, with a row for each direction of the field.", "The listed frequencies are harmonic, at Γ and transverse, with each degenerate set given once. Stability away from Γ wasn't calculated.", "The static permittivity is for a cell that keeps its shape, so it leaves out any part from a piezoelectric strain.", "The values leave out spin–orbit coupling.", "The remaining notes are on the crystal's structure and ground state.", "The gap in r²SCAN is typically 20 to 30% too narrow, by our tests."], "structure": {"cell": {"a": 7.827, "c": 6.965}, "sites": [["Na", "8e", 0.0925, 0.303, 0.4702], ["Sn", "2a", 0, 0, 0], ["S", "8e", 0.0943, 0.7605, 0.8107]], "relaxed_in": "r²SCAN", "starting_structure": "a calculated one from the Materials Project"}, "values": {"static_permittivity": 7.87, "electronic_permittivity": 3.81, "ionic_permittivity": 4.06, "refractive_index": 1.95, "principal_refractive_indices": [1.934, 1.961, 1.961], "birefringence": 0.027, "reflectance_below_the_gap": 0.104, "electronic_polarisability_Å3_per_formula_unit": 24.6, "static_permittivity_tensor": [[8.48, 0, 0], [0, 8.48, 0], [0, 0, 6.63]], "electronic_permittivity_tensor": [[3.84, 0, 0], [0, 3.84, 0], [0, 0, 3.74]], "born_charges_e": [{"site": "Na", "mean": 1.1, "tensor": [[1.24, 0.08, 0.1], [0.06, 0.94, -0.01], [-0.18, 0.14, 1.11]]}, {"site": "Sn", "mean": 2.78, "tensor": [[2.96, -0.06, 0], [0.06, 2.96, 0], [0, 0, 2.41]]}, {"site": "S", "mean": -1.79, "tensor": [[-1.56, 0.28, 0.08], [0.16, -2.11, -0.41], [0.1, -0.33, -1.71]]}], "infrared_active_frequencies_cm-1": [58, 91, 107, 120, 121, 136, 140, 143, 157, 167, 169, 181, 207, 218, 233, 241, 336, 342, 347], "permittivity_that_each_adds": [0.02, 0.76, 0.0, 0.23, 0.11, 0.07, 0.02, 0.12, 0.39, 0.01, 0.13, 0.1, 0.49, 0.84, 0.2, 0.1, 0.31, 0.14, 0.02], "other_optical_frequencies_cm-1": [84, 98, 113, 115, 122, 133, 136, 162, 183, 185, 194, 195, 202, 203, 212, 223, 333, 339, 342], "highest_polar_longitudinal_frequency_cm-1": 369}, "ground_state": {"method": "r²SCAN", "program": "dft", "energy_above_hull_meV_per_atom": 0, "magnetic_order": "none"}, "notes_on_the_results": {"notes": ["Of the 4.06 that the ions add to the mean permittivity, 0.84 comes from the vibration at 218 cm⁻¹ (kinetic energy 56% S and 35% Na), 0.76 from that at 91 cm⁻¹ (56% Na and 39% S) and 0.49 from that at 207 cm⁻¹ (75% S and 24% Na). The polar vibrations' mean frequency, weighted by what each adds and taken over inverse squares, is 147 cm⁻¹.", "The lowest optical vibration's kinetic energy is 47% Sn, 38% S and 15% Na, and the highest one's 72% S and 26% Sn."]}, "run_times": {"this_property": ["r²SCAN DFPT Γ-point phonons, permittivity and Born charges with their ground state (18 atoms, 36 k-points, further k-points of its own for the field's response): 3.9 min on 4 vCPUs (Intel Xeon Platinum 8175M)."]}}